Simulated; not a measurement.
{"formula": "Mg2Pb", "space_group": "Fm-3m", "property": "Seebeck coefficient against doping and temperature", "of": {"carriers": "holes"}, "method": {"name": "Boltzmann equation at a constant relaxation time, on r²SCAN's bands with spin–orbit coupling", "program": "The DFT code and BoltzTraP2 26.3.1", "known_error": "In our tests on six undoped semimetals at 300 K, it had the wrong sign in four, and missed the measured coefficients by 9 to 177 μV/K. In later tests with the DFT code on ScAs and WSi₂, whose bands overlap by over 1 eV, it had the right signs, and missed their small coefficients by up to 7 μV/K. Our only test on a doped crystal whose bands overlap by over 0.1 eV in r²SCAN was Cu₃SbSe₄, which is really a semiconductor, and there it missed measured coefficients by up to 340 μV/K."}, "notes": ["BoltzTraP2 interpolated the bands from 548 k-points that symmetry leaves distinct, and misses further points near the edges by about 1 meV.", "Each mass is that of one parabolic band with as many holes and the same conductivity or Seebeck coefficient. Those are of the holes alone, and count the undoped crystal's own among them.", "While one sign of carrier conducts, the coefficient depends on how the relaxation time changes with energy, and not on its length. The second set of values has scattering in proportion to the density of states, which in doped crystals missed measurements by more, nearly always falling short, and sometimes had the wrong sign. Among undoped semimetals it had the measured sign in CoSi, NbP, NbAs, TaAs and ScAs, but on r²SCAN's bands not in Fe₂VAl.", "Doping only moves the Fermi level in the static crystal's bands, which is crude at 10²¹ per cm³. Phonon drag and polarons are left out, and whether the crystal can be so doped or so heated isn't calculated.", "The remaining notes are on the crystal's structure and ground state.", "Without spin–orbit coupling, the gap in r²SCAN of a compound of Pb, Bi or Po can be far wider than the real one, as it is in PbTe and Bi₂Te₃.", "With spin–orbit coupling a gap in r²SCAN is usually too narrow, so it needn't be nearer the real one than the gap without."], "caution": "Some of these results are doubtful; see the notes after them.", "values": {"net_doping_per_cm3": [1e+18, 1e+19, 1e+20, 1e+21], "seebeck_coefficient_microvolt_per_K": {"300 K": [-61, -58, -2, 20], "600 K": [-75, -71, -22, 41], "900 K": [-83, -79, -41, 60]}, "seebeck_coefficient_with_scattering_by_density_of_states_microvolt_per_K": {"300 K": [35, 39, 46, 4], "600 K": [31, 32, 39, 8], "900 K": [21, 22, 30, 12]}, "conductivity_over_relaxation_time_1e18_per_ohm_m_s": {"300 K": [16, 16, 14, 66], "600 K": [22, 21, 19, 66], "900 K": [29, 29, 27, 65]}, "undoped_seebeck_coefficient_microvolt_per_K": {"300 K": -61, "600 K": -76, "900 K": -83}, "undoped_seebeck_coefficient_with_scattering_by_density_of_states_microvolt_per_K": {"300 K": 34, "600 K": 31, "900 K": 21}, "undoped_conductivity_over_relaxation_time_1e18_per_ohm_m_s": {"300 K": 16, "600 K": 22, "900 K": 29}, "undoped_carriers_of_each_sign_per_cm3": {"300 K": 7.7e+19, "600 K": 1.1e+20, "900 K": 1.5e+20}, "fermi_level_below_the_valence_band_top_eV": {"300 K": [0.17, 0.17, 0.22, 0.65], "600 K": [0.19, 0.2, 0.24, 0.65], "900 K": [0.21, 0.22, 0.26, 0.63]}, "conductivity_mass_in_electron_masses": {"300 K": [0.28, 0.28, 0.29, 0.43], "600 K": [0.3, 0.3, 0.31, 0.43], "900 K": [0.32, 0.32, 0.33, 0.43]}, "seebeck_mass_in_electron_masses": {"300 K": [0.39, 0.39, 0.4, 0.68], "600 K": [0.41, 0.41, 0.43, 0.68], "900 K": [0.45, 0.45, 0.46, 0.69]}, "highest_power_factor_over_relaxation_time_1e10_W_per_m_K2_s": {"300 K": 2.7, "600 K": 11, "900 K": 24}, "doping_at_that_power_factor_per_cm3": {"300 K": 1e+21, "600 K": 1e+21, "900 K": 1e+21}, "seebeck_coefficient_at_that_power_factor_microvolt_per_K": {"300 K": 20, "600 K": 41, "900 K": 60}, "overlap_of_these_bands_eV": 0.2}, "structure": {"cell": {"a": 6.83}, "sites": [["Mg", "8c", 0.25, 0.25, 0.25], ["Pb", "4a", 0, 0, 0]], "relaxed_in": "r²SCAN", "starting_structure": "a measured one from the Crystallography Open Database"}, "ground_state": {"method": "r²SCAN", "program": "dft", "energy_above_hull_meV_per_atom": 0, "magnetic_order": "none"}, "notes_on_the_results": {"notes": ["The undoped crystal's own electrons and holes change the coefficient by 10 μV/K or more up to 10²⁰ per cm³ at 300 K, up to 10²⁰ at 600 K and up to 10²⁰ at 900 K, and the second set's often at heavier doping and lower temperature too. Those values, of which some even have their sign reversed, hang on the overlap, and on giving electrons and holes the same relaxation time. r²SCAN can close a real gap. HSE06 gives these bands no gap.", "The bands have an overlap of 0.20 eV, against a gap of 0.26 eV without spin–orbit coupling. A narrow gap or an overlap can change much with the method, and these results with it.", "Within 0.3 eV of their top, the valence bands have maxima at Γ (one valley, shared by 2 bands).", "The undoped values hang on the overlap, and the coefficient above all on the assumption that electrons and holes have the same relaxation time. At 300, 600 and 900 K the two sets disagree even in its sign, so the bands alone don't settle it.", "The highest power factor is sought among the dopings of 10¹⁷ to 10²¹ per cm³ that give the coefficient the carriers' own sign, and leave the Fermi level within 0.5 eV of the overlap. At 300, 600 and 900 K it is still rising at one of those limits. At 300, 600 and 900 K its coefficient is under 100 μV/K in size, so the carriers' own conduction of heat would leave a poor thermoelectric.", "The remaining notes are on the crystal's structure and ground state.", "Spin–orbit coupling takes the ground state's density of states at the Fermi level from 0.00 to 0.05 per eV per atom."]}, "run_times": {"this_property": ["r²SCAN+SOC single point with band energies, 2 runs (3 atoms, 6×6×6 k-mesh): 5 s (bands at 29 k-points) and 16 s (bands at 116 k-points) on 4 vCPUs.", "r²SCAN+SOC single point with band energies, 2 runs (3 atoms, 6×6×6 k-mesh): 6 s (bands at 197 k-points) and 8 s (bands at 246 k-points) on 16 vCPUs (AMD EPYC).", "BoltzTraP2, band interpolation and Boltzmann transport (3 atoms, 4 bands, 548 irreducible k-points): 27 s on 4 vCPUs (AMD EPYC).", "BoltzTraP2, band interpolation and search for valleys (3 atoms, 4 bands, 548 irreducible k-points): 27 s on 4 vCPUs (AMD EPYC).", "Together these used 8.7 vCPU-minutes."]}}